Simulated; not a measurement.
{"formula": "TaS2", "space_group": "R3m", "property": "band gap and magnetic moments under pressure", "method": {"name": "r²SCAN+rVV10, from cells of slightly less and more volume with the shape and atoms relaxed, at 0 K", "program": "dft", "known_error": "In our tests of r²SCAN on nine mostly stiff crystals without moments, the gap's dE/d ln V was on average 1.0 eV from the measured one and its dE/dP 7 meV per GPa, though a soft crystal's error per GPa can be many times that, and those tests say nothing of a magnet's slopes."}, "notes": ["Its molecules, chains or layers are only weakly bound to one another, so the modulus, and any slope per GPa, is rough.", "The remaining notes are on the crystal's structure and ground state.", "The magnetic orders were compared without spin–orbit coupling, which is strong on Ta, and can change which is lowest.", "r²SCAN+rVV10 can choose the wrong magnetic order, or give one to a crystal that really has none."], "caution": "Some of these results are doubtful; see the notes after them.", "values": {"gap_slope_with_pressure_meV_per_GPa": -25.2, "gap_slope_with_log_volume_eV": 0.95, "least_direct_gap_slope_with_log_volume_eV": 0.3, "log_moment_slope_with_log_volume": 0.47, "hydrostatic_bulk_modulus_GPa": 37.6}, "structure": {"cell": {"a": 3.323, "c": 18.478}, "sites": [["Ta", "3a", 0, 0, 0], ["S", "3a", 0, 0, 0.2491], ["S", "3a", 0, 0, 0.4178]], "relaxed_in": "r²SCAN+rVV10", "starting_structure": "a calculated one from the Materials Project"}, "ground_state": {"method": "r²SCAN+rVV10", "program": "dft", "energy_above_hull_meV_per_atom": 0, "band_gap_eV": 0.11, "band_gap_with_spin_orbit_eV": 0.0, "magnetic_order": "antiferromagnetic"}, "notes_on_the_results": {"notes": ["With 1% less and more volume (steps of 0.01 in ln V), and the shape and atoms relaxed, in the same magnetic order, the pressure changes by +0.40 and −0.36 GPa, which is a bulk modulus of 37.6 GPa. Each 1% of volume changes a by 0.12% and c by 0.77%.", "The r²SCAN+rVV10 gap changes by −10 meV when squeezed and by +9 meV when stretched, so dE/d ln V is 0.95 eV and dE/dP is −25.2 meV per GPa.", "The least direct gap changes by −3 meV when squeezed and by +3 meV when stretched, so its dE/d ln V is 0.30 eV and its dE/dP is −8.0 meV per GPa.", "The integral of the spin density's size, which is 0.21 μB per atom, changes by −0.48% when squeezed and by +0.46% when stretched, so d ln m/d ln V is 0.47.", "A slope of under 1 eV in the volume is within the method's error, so even its sign is unsure.", "Spin–orbit coupling closes the gap in r²SCAN+rVV10, so these values, which leave it out, may be far off.", "The remaining notes are on the crystal's structure and ground state.", "In its magnetic order, a distortion shifts atoms by up to 0.01 Å, which is averaged out in the structure that is given.", "Calculated moments can open a gap as narrow as this crystal's in one that is really a metal, as r²SCAN's do in TaSe₂, though a real gap may also be wider."]}, "run_times": {"this_property": ["r²SCAN+rVV10 relaxation in a fixed cell, 9 runs (12 atoms, 192 k-points, spin-polarised): from 31 s (2 steps) to 1.9 min (5 steps) on 16 vCPUs, summing to 9.4 min.", "r²SCAN+rVV10 single point with band energies, 3 runs (12 atoms, 192 k-points, bands at 173 k-points, spin-polarised): 46 to 86 s each on 16 vCPUs, summing to 3.1 min.", "Together these used 3.3 vCPU-hours."]}}